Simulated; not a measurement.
{"formula": "MgRh4Sn2", "space_group": "R-3m", "property": "Bader charges", "method": {"name": "r²SCAN, with Bader's analysis of the density", "program": "our DFT code", "known_error": "In our tests on over 100 crystals, our DFT code's and VASP's mean charges of an element differed by 0.01 e in the median, and by about 0.3 e at most, in perchlorates, where our DFT code's match a calculation with all the electrons."}, "notes": ["Sites are numbered by element in the order of the structure's list, and are given only where an element's atoms differ by 0.05 e or more.", "A Bader charge is not an oxidation state: in a salt it's usually smaller, and in an alloy it also counts how the atoms share the space.", "Our own script averages the atoms' charges, and gives any maximum of the density on a bond between two like atoms of a non-metal or metalloid to those atoms.", "Electrons between the atoms, as in an electride, count as an atom's unless the density has a maximum there.", "The values leave out spin–orbit coupling."], "structure": {"cell": {"a": 4.351, "c": 21.406}, "sites": [["Mg", "3a", 0, 0, 0], ["Rh", "6c", 0, 0, 0.1248], ["Rh", "6c", 0, 0, 0.3749], ["Sn", "6c", 0, 0, 0.2467]], "relaxed_in": "r²SCAN", "starting_structure": "a calculated one from the Alexandria database"}, "values": {"mean_charges_e": {"Mg": 1.61, "Rh": -0.74, "Sn": 0.67}, "charges_of_unlike_sites_e": {"Rh1": -0.58, "Rh2": -0.9}, "mean_basin_volumes_Å3": {"Mg": 4.9, "Rh": 19.9, "Sn": 16.2}}, "ground_state": {"method": "r²SCAN", "program": "our DFT code", "energy_above_hull_meV_per_atom": 78, "magnetic_order": "none"}, "run_times": {"this_property": ["Our DFT code, r²SCAN single point with Bader charges (7 atoms, 864 k-points): 21 s on 4 vCPUs (AMD EPYC)."]}}